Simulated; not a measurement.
{"formula": "CaLa2SnO", "space_group": "P4/mmm", "property": "magnetic moments under pressure", "method": {"name": "r²SCAN+rVV10, from cells of slightly less and more volume with the shape and atoms relaxed, at 0 K", "program": "dft", "known_error": "In our tests of r²SCAN on three strongly magnetic metals, the net moment's fall with pressure was within 12% of the measured one in two of them, but three times too small in YFe₂, and in 29 crystals whose d ln m/d ln V was 1 or more, another meta-GGA found no magnetic order in half, and typically differed by a factor of two in the rest."}, "notes": ["The values leave out spin–orbit coupling."], "caution": "The crystal's structure or ground state is in some doubt; see the notes after the results.", "structure": {"cell": {"a": 5.074, "c": 4.787}, "sites": [["Ca", "1a", 0, 0, 0], ["La", "2e", 0, 0.5, 0.5], ["Sn", "1c", 0.5, 0.5, 0], ["O", "1b", 0, 0, 0.5]], "relaxed_in": "r²SCAN+rVV10", "starting_structure": "a calculated one from the Alexandria database"}, "values": {"log_moment_slope_with_log_volume": null, "hydrostatic_bulk_modulus_GPa": 68.2}, "ground_state": {"method": "r²SCAN+rVV10", "program": "dft", "energy_above_hull_meV_per_atom": 66, "magnetic_order": "ferromagnetic", "kind_of_order_is_decided_in_this_method": false}, "notes_on_the_results": {"notes": ["With 2% less and more volume (steps of 0.02 in ln V), and the shape and atoms relaxed, in the same magnetic order, the pressure changes by +1.35 and −1.38 GPa, which is a bulk modulus of 68.2 GPa. Each 1% of volume changes a by 0.39% and c by 0.21%.", "The moments are lost when squeezed, so no slope is given. From the squeezed cell to the stretched one, the integral of the spin density's size is 0.000, 0.133 and 0.148 μB per atom.", "The remaining notes are on the crystal's structure and ground state.", "DFT often gives a metal weak moments that the real one lacks, so this one's may not be real."]}, "run_times": {"this_property": ["r²SCAN+rVV10 relaxation in a fixed cell, 8 runs (5 atoms, 686 k-points, spin-polarised, 1 step): 10 to 31 s each on 16 vCPUs (Intel Xeon), summing to 2.5 min."]}}